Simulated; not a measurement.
{"formula": "Pb2O3", "space_group": "Pmn2_1", "property": "refractive index and optical absorption", "method": {"name": "r²SCAN by independent particles, moved to HSE06's gap, without excitons, local fields, phonons or spin–orbit coupling", "program": "dft", "known_error": "In our tests on 54 crystals with direct gaps over 1.2 eV, it missed the refractive index measured below the gap by 3% on average, while Abbe numbers were about a quarter too high, and absorption near the edge was often only half the measured."}, "notes": ["If p, d or f levels of Pb form a band edge, spin–orbit coupling mixes them, which can brighten a weak or forbidden transition, though not one that parity forbids, and can shrink the spread between polarisations.", "Coordinates of k are in the reciprocal axes of the conventional cell."], "caution": "Some of these results are doubtful; see the notes after them.", "structure": {"cell": {"a": 3.529, "b": 7.31, "c": 5.673}, "sites": [["Pb", "2a", 0, 0.0997, 0], ["Pb", "2a", 0, 0.386, 0.4788], ["O", "2a", 0, 0.4066, 0.0392], ["O", "2a", 0, 0.8537, 0.2573], ["O", "2a", 0, 0.8619, 0.7504]], "relaxed_in": "r²SCAN", "starting_structure": "a calculated one from the Alexandria database"}, "values": {"refractive_index_at_long_wavelengths": 2.75, "electronic_permittivity": 7.57, "refractive_index_at_589_nm": 3.22, "refractive_index_at_589_nm_by_polarisation": {"along a": 3.78, "along b": 2.86, "along c": 3.0}, "birefringence_at_long_wavelengths": 0.178, "birefringence_at_589_nm": 0.925, "abbe_number": null, "onset_of_direct_absorption_at_1_per_μm_eV": 1.37, "onset_above_band_gap_eV": 0.47, "onset_of_direct_absorption_at_10_per_μm_eV": 2.17, "direct_absorption_at_589_nm_per_μm": 6.7, "efficiency_of_an_ideal_solar_cell_0.5_μm_thick_by_direct_absorption_percent": 19.2}, "ground_state": {"method": "r²SCAN", "program": "dft", "energy_above_hull_meV_per_atom": 93, "magnetic_order": "none"}, "notes_on_the_results": {"notes": ["Every transition is moved up by 0.49 eV, which makes the least direct gap 1.25 eV, as in HSE06. The band gap in HSE06 is 0.91 eV, and without phonons nothing is absorbed between the two.", "The transition across r²SCAN's least direct gap, at the zone-boundary point k = (0, 0.5, 0), is weak: its Kane energy 2|p|²/m is 0.02 eV, as a mean over polarisations (0.00 along a, 0.00 along b and 0.05 along c). The first transition at that point whose mean Kane energy is 1 eV or more lies 0.13 eV higher.", "Some polarisation reaches 1 per μm at 1.31 eV, and at 1.94 eV all of them do, a spread of 0.62 eV. By axis, it is first reached at 1.90 eV along a, 1.31 eV along b and 1.94 eV along c.", "Up to 8 eV, the mean ε₂, smoothed by 0.1 eV, has peaks of 6.1 at 2.7 eV, 5.4 at 4.7 eV and 9.1 at 6.3 eV.", "Light of 589 nm lies above the direct gap, so the index there is the real part of a complex one, which we haven't tested and which can change fast with the wavelength. The mean index rises by 0.1594 from 656 to 486 nm, for an Abbe number of 14.0, which doesn't count, since the crystal absorbs at or near those wavelengths.", "Sunlight (AM1.5G) offers 52.1 mA/cm² above the band gap of 0.91 eV, of which a film 500 nm thick on a mirror, with no reflection at its front, absorbs 34.1 by direct transitions. With only the radiative loss of a perfect absorber with that gap, a film's efficiency would be 19.2%. With so indirect a gap a real film also absorbs with a phonon's help, as silicon does, and could be far more efficient.", "The onsets share the error of HSE06's gap. In our tests on 27 semiconductors to which it gave under 1 eV, HSE06 missed the measured gap by 0.2 eV on average.", "The remaining notes are on the crystal's structure and ground state.", "Another structure of this formula, one from the Materials Project in space group P2_1/c, lies 85 meV per atom below the crystal.", "In r²SCAN, a gap as narrow as this crystal's is often half the real one, or less."]}, "run_times": {"this_property": ["HSE06 single point with band energies (10 atoms, 108 k-points, bands at 7 k-points): 23 s on 16 vCPUs (AMD EPYC).", "r²SCAN single point with independent-particle optics (10 atoms, 240 k-points, 120-point k-mesh for the optics, 78 bands, k·p interpolation between the k-points): 56 s on 4 vCPUs (AMD EPYC).", "r²SCAN single point with independent-particle optics (10 atoms, 240 k-points, 1 k-point for the optics, 14 empty bands): 25 s on 4 vCPUs (AMD EPYC).", "Together these used 12 vCPU-minutes."]}}